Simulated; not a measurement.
{"material": "amorphous Si₅₁Ca₂₂B₁₄Al₁₃ oxide", "nominal_atomic_percent": {"Al": 4.91, "B": 5.29, "Ca": 8.32, "O": 62.19, "Si": 19.28}, "how_its_cells_were_made": "The learned potential PET-MAD-S 1.6 cooled 6 melts of about 98 atoms (starting temperature 4000 to 4500 K) at 110 to 120 K/ps, with its pressure corrected to DFT's, to 45% of their starting temperature, and then to 300 K in a few ps. VASP, in r²SCAN+rVV10 without spin, then relaxed each glass's atoms and volume at 0 K. Springs kept the hot anions from pairing. So fast a quench leaves more disorder than a real glass has, and the composition may really crystallise or unmix.", "cell": "Number 1 of 6. One cell's values scatter about the glass's.", "atoms_in_the_cell": {"Al": 5, "B": 5, "Ca": 8, "O": 61, "Si": 19}, "structure": {"method": "A learned potential's quench, last relaxed in r²SCAN+rVV10 by our DFT code.", "cubic_cell_side_angstrom": 10.777, "positions_angstrom": {"Al": [[10.11, 0.93, 5.0], [6.37, 3.45, 3.55], [3.79, 4.82, 2.46], [2.81, 10.44, 2.23], [1.14, 5.13, 8.83]], "B": [[6.64, 4.04, 9.69], [2.81, 7.41, 8.65], [6.29, 8.23, 4.73], [0.06, 7.47, 8.59], [3.96, 2.19, 6.45]], "Ca": [[5.62, 7.26, 9.79], [8.34, 9.22, 7.39], [7.18, 5.82, 1.79], [6.27, 0.14, 5.02], [7.63, 6.22, 5.64], [2.01, 7.31, 0.9], [5.44, 1.62, 0.86], [3.38, 7.85, 4.95]], "O": [[9.62, 3.45, 0.7], [7.02, 3.8, 0.3], [1.47, 6.95, 8.45], [0.53, 4.61, 2.41], [2.66, 5.96, 3.29], [3.14, 1.75, 7.41], [3.19, 0.56, 3.67], [3.35, 10.11, 8.35], [5.43, 4.96, 9.79], [5.89, 7.57, 1.23], [5.98, 9.05, 3.61], [3.52, 5.36, 0.8], [1.9, 1.24, 9.57], [2.91, 4.88, 8.98], [7.9, 2.71, 7.17], [5.41, 1.94, 3.56], [0.28, 6.71, 3.99], [5.19, 0.38, 9.95], [7.79, 1.34, 0.62], [4.6, 9.64, 6.0], [10.49, 8.4, 7.58], [5.34, 2.18, 6.59], [9.83, 8.97, 3.29], [10.11, 6.14, 8.48], [8.4, 8.67, 0.8], [7.71, 7.06, 8.0], [3.31, 7.61, 9.87], [3.62, 7.67, 7.52], [1.29, 2.69, 0.8], [7.73, 10.14, 9.79], [0.72, 5.08, 10.57], [9.62, 10.67, 1.24], [5.73, 9.08, 8.39], [9.94, 10.22, 5.94], [10.78, 0.64, 3.45], [1.03, 10.73, 7.54], [3.2, 0.85, 1.04], [3.24, 3.19, 2.75], [0.72, 4.03, 7.58], [9.51, 4.18, 5.74], [7.79, 3.22, 2.56], [6.54, 10.2, 1.47], [8.45, 1.65, 4.92], [1.23, 4.51, 5.03], [6.18, 2.79, 9.11], [1.59, 8.86, 5.67], [10.33, 7.11, 1.56], [7.27, 8.73, 5.53], [0.28, 2.12, 5.79], [1.27, 9.62, 1.95], [8.5, 6.44, 10.51], [3.49, 2.64, 5.27], [7.72, 4.63, 8.92], [3.97, 9.13, 2.01], [5.48, 4.75, 2.84], [10.62, 8.01, 9.95], [3.77, 2.96, 10.58], [6.78, 0.49, 7.74], [7.06, 3.98, 5.06], [8.45, 6.65, 3.48], [5.65, 7.07, 4.92]], "Si": [[2.51, 1.93, 0.1], [3.73, 2.06, 3.77], [3.87, 4.56, 10.19], [6.52, 2.12, 7.72], [0.31, 3.68, 6.09], [1.16, 5.38, 3.69], [8.52, 6.01, 8.91], [5.6, 8.94, 2.01], [9.83, 7.37, 3.15], [8.17, 2.86, 1.04], [10.58, 10.18, 2.47], [0.5, 9.51, 6.58], [9.49, 7.65, 0.27], [6.29, 10.48, 9.12], [8.07, 10.36, 0.68], [0.35, 3.98, 0.91], [8.29, 3.09, 5.66], [4.32, 9.19, 7.48], [2.34, 0.58, 8.18]]}}, "density": {"method": "The volume that VASP's r²SCAN+rVV10 gave after the learned potential's quench.", "known_error": "It was 4% from the measured density (root mean square) in 45 oxide glasses and dense films.", "g_per_cm3": 2.68}, "thermal_conductivity": {"method": "Calculated by the harmonic theory of Allen and Feldman, in r²SCAN+rVV10 without spin, by our plane-wave PAW DFT code. That relaxed the cell's atoms again at its volume, to 0.003 eV/Å, and found its force constants by perturbation theory, at 500 eV and Γ. They were interpolated to 4×4×4 wavevectors, with the long-ranged forces of the Born charges. A mode's diffusivity sums its couplings to the others by the heat flux, and we gave that sum's delta function a Gaussian's standard deviation of 1.5 meV, which is four spacings of the lower half of the modes. The modes have Bose–Einstein statistics, and the structure is frozen at every temperature. Anharmonicity, the long free paths of sound waves, any electrons' heat and a film's interfaces are left out.", "known_error": "It usually reads low, and it failed its check on films. For about 55 bulk oxide glasses at room temperature, it gave a median 0.8 of the measured value, and 0.65 to 1.1 for eight in ten. About a quarter of those were measured as diffusivities, which we multiplied by our own heat capacities. For 19 oxide and nitride films the median was 0.8 too, but that range was 0.5 to 1.6, and it predicted the changes between one laboratory's films no better than assuming none. In–Zn and In–Ga–Zn oxides read 0.45 to 0.75, and no oxide of Hf or Zr could be checked. Other temperatures are nearly unchecked, and the cold values can be much lower still, as Si₃N₄'s was at 100 K.", "at_300_k_w_per_m_k": 0.919, "along_x_y_and_z_at_300_k_w_per_m_k": [0.977, 0.86, 0.92], "by_temperature_w_per_m_k": {"100 K": 0.464, "150 K": 0.642, "200 K": 0.765, "250 K": 0.853, "300 K": 0.919, "400 K": 1.01, "500 K": 1.06, "600 K": 1.1}}, "dielectric_response": {"method": "Perturbation theory in r²SCAN+rVV10 by our DFT code, on a shifted 2×2×2 mesh, with the ions' part from the harmonic modes at Γ. One soft mode can dominate that part in a cell.", "known_error": "These weren't themselves checked against measurements. In 356 oxide cells both constants were a median 2% above those of a method in VASP, whose static constant erred by about 25% against measured oxides. That one was 1.6 to 1.8 times too high for five of nine films with much La or Zr, and only 0.4 to 0.6 of the four highest measured constants, those of Nb₂O₅, SrTa₂O₆, LaLuO₃ and a bismuth borate.", "electronic_dielectric_constant": 2.53, "static_dielectric_constant": 7.87, "mean_born_charges_e": {"Al": 2.67, "B": 2.37, "Ca": 2.38, "O": -1.72, "Si": 3.19}}, "run_times": ["r²SCAN+rVV10 relaxation, perturbation theory with a field and Allen–Feldman sums in our DFT code (98 atoms): 406 s on 16 vCPUs (AMD EPYC)."]}